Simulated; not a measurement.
{"formula": "Hf2RhIrAs2", "space_group": "Pm", "property": "point defect", "of": {"defect": "Te on As's site", "site": ["As", "1b", 0.1244, 0.5, 0.8752]}, "method": {"name": "r²SCAN supercell at one k-point, searched from several starting structures in PBEsol, corrected for its size, and set against HSE06's band edges", "program": "VASP 6.6.1, with our DFT code for the band edges and the permittivity, and pydefect 0.10.1 for the correction"}, "notes": ["Only the nearest neighbours are listed, so longer bonds may be left out.", "The remaining notes are on the crystal's structure and ground state.", "The ground state's band edges weren't searched for again with spin–orbit coupling, so its gap with that may be too wide. The ground state's two gaps alone don't show whether spin–orbit coupling has inverted the bands."], "caution": "The crystal's structure or ground state is in some doubt; see the notes after the results.", "values": {"host_band_gap_eV": 0.56, "stable_charges": [1, 0], "transition_levels": [{"charges": "+1/0", "above_valence_band_eV": 0.56, "below_conduction_band_eV": 0.0, "kind": "shallow donor"}], "formation_energy_with_fermi_level_at_valence_band_top_eV": {"+1": -0.02, "0": 0.54}, "formation_energy_with_fermi_level_in_mid_gap_eV": 0.26, "growth_for_these_energies": {"favours_the_defect": "most", "chemical_potentials_from_elements_at_0_K_eV": {"Te": -0.73, "As": -0.86}, "in_equilibrium_with": ["solid HfIrAs (structure by analogy)", "solid HfIr₂ from OQMD", "solid HfTe₂ from the Materials Project"]}}, "structure": {"cell": {"a": 7.436, "b": 4.293, "c": 14.236, "beta": 100.03}, "sites": [["Hf", "1a", 0, 0, 0], ["Hf", "1a", 0.2478, 0, 0.7499], ["Hf", "1a", 0.4981, 0, 0.5008], ["Hf", "1a", 0.7495, 0, 0.2484], ["Hf", "1b", 0.0023, 0.5, 0.5011], ["Hf", "1b", 0.2491, 0.5, 0.2484], ["Hf", "1b", 0.5, 0.5, 0.0011], ["Hf", "1b", 0.7522, 0.5, 0.7512], ["Rh", "1a", 0.1869, 0, 0.5631], ["Rh", "1a", 0.6876, 0, 0.0611], ["Rh", "1a", 0.9374, 0, 0.8135], ["Rh", "1b", 0.1862, 0.5, 0.0614], ["Ir", "1a", 0.4377, 0, 0.3128], ["Ir", "1b", 0.438, 0.5, 0.8132], ["Ir", "1b", 0.6882, 0.5, 0.5628], ["Ir", "1b", 0.9372, 0.5, 0.3131], ["As", "1a", 0.125, 0, 0.3754], ["As", "1a", 0.3744, 0, 0.124], ["As", "1a", 0.6254, 0, 0.8753], ["As", "1a", 0.8756, 0, 0.6258], ["As", "1b", 0.1244, 0.5, 0.8752], ["As", "1b", 0.3746, 0.5, 0.6255], ["As", "1b", 0.6249, 0.5, 0.3752], ["As", "1b", 0.8745, 0.5, 0.1241]], "relaxed_in": "r²SCAN", "starting_structure": "a calculated one from the Open Quantum Materials Database"}, "ground_state": {"method": "r²SCAN", "program": "our DFT code", "energy_above_hull_meV_per_atom": 0, "magnetic_order": "none"}, "notes_on_the_results": {"notes": ["Charges from +1 to −1 were calculated, in a supercell of 96 atoms whose images lie 11.4 Å apart. There, at one mean-value k-point, away from Γ, VASP relaxed ten defect structures with PBEsol, and then, with r²SCAN, the best at each charge that the defect held. A relaxation stops, often at its first step in the second functional, once it is predicted to gain under 4 meV more in the first or 8 meV in the second, and that gain is counted. One that runs out of steps may have up to 50 meV left. The size correction (after Kumagai and Oba) uses a static permittivity of 20, from our DFT code's perturbation theory with r²SCAN. That functional gives this crystal a direct gap of only 0.24 eV, so the permittivity is a rough one, from a coarse k-mesh that avoids the points of high symmetry. Of three sites it is on the one that is lowest at a charge of +1, by 0.03 and 0.08 eV in PBEsol. Its other charges were started only there, and on another site its levels may differ. Of the eight sites that As has, only three were calculated.", "Aligned by the mean electrostatic potential, HSE06's valence-band top lies 0.16 eV below r²SCAN's, and its conduction-band bottom 0.18 eV above r²SCAN's, whose gap is 0.22 eV with the supercell's settings. These values leave out spin–orbit coupling, which narrows the ground state's gap by 0.08 eV. Unless it is said below, a deep level stays put while those edges move, so its depth changes by that edge's shift.", "The level (+1/0) is shallow: no deeper state of its electron was found by a search that began in PBEsol, and a hydrogen-like model with a calculated band mass of 0.12 free-electron masses binds it by under 0.01 eV.", "At a charge of +1, it has 3 Rh at 2.65 Å, 1 Ir at 2.68 Å and 6 Hf at 3.07 to 3.10 Å, where As had 3 Rh at 2.62 Å, 1 Ir at 2.63 Å and 6 Hf at 3.01 to 3.04 Å.", "This method can miss carriers that trap themselves on low-spin Co in its oxides, so it may miss one on Ir and Rh here, and a shallow level may in truth be deep. At a charge of −1 the extra electrons spread widely from each of the search's usual starting structures that settled in PBEsol, whose conduction band lies too low. So three distorted starting structures were relaxed again at a k-point where that band lies 0.67 eV higher. None gave a settled structure with those electrons localised in the gap. A DX centre isn't ruled out.", "With the Fermi level less than 0.02 eV above the valence-band top its energy is below zero, so it would form until it had pushed the Fermi level back.", "The remaining notes are on the crystal's structure and ground state.", "In r²SCAN, a gap as narrow as this crystal's is often half the real one, or less."], "on_the_method": {"known_error": "Twenty donors' levels were 0.15 eV from measured ones on average, but the seven deeper than 0.1 eV were 0.4 off and the worst 1.4; formation energies were 0.5 eV off for Schottky and Frenkel pairs, nearly all in halides, and a like calculation of neutral oxygen vacancies was 0.8 eV off."}}, "run_times": {"this_property": ["Our DFT code, r²SCAN single point (24 atoms, 24 k-points): 35 s on 4 vCPUs (AMD EPYC).", "Our DFT code, HSE06 single point with band energies, 2 runs (24 atoms, 40 k-points): 13 min (bands at 5 k-points) and 13 min (bands at 2 k-points) on 32 vCPUs (AMD EPYC).", "Our DFT code, r²SCAN single point with band energies (24 atoms, 40 k-points, bands at 4 k-points): 55 s on 4 vCPUs (AMD EPYC).", "Our DFT code, r²SCAN DFPT permittivity and Born charges with their ground state (24 atoms, 18 k-points): 15 min on 16 vCPUs (AMD EPYC).", "Our DFT code, r²SCAN DFPT Γ-point phonons with their ground state (24 atoms, 18 k-points): 3.0 h on 16 vCPUs (AMD EPYC).", "pydefect, finite-size charge corrections, 9 runs: 3 s each on 4 vCPUs (AMD EPYC), summing to 27 s.", "Its runs, timed or not, include those on the perfect crystal, and any on an element, but not those behind its hull of competing phases."]}}